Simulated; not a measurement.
{"formula": "Rb2AuI", "space_group": "R-3m", "property": "relaxed structure and formation energy", "method": {"name": "r²SCAN+rVV10", "program": "our DFT code"}, "notes": ["A learned potential took the relaxation's first steps, and DFT finished it. No distortion of lower symmetry was looked for, except any that an order of spins or orbitals brings, so the crystal may be unstable against one.", "The values with spin–orbit coupling rest on a further run, with no atom moved. All the others leave it out. In our tests on six compounds, our DFT code and VASP differed by 0.01 eV per atom on average in the coupling's effect on the formation energy.", "The hull is built from a list of measured and predicted phases of these elements, in the same method. Most of those were relaxed by a learned potential and then loosely by DFT, which in a few left the potential's cell as it was.", "In our tests the cohesive energies of 22 transition metals missed by 0.4 eV per atom on average, and a compound carries its elements' errors in proportion.", "The formation energy is relative to bcc Rb, fcc Au and solid I₂.", "Our list of phases has no other structure of this formula, so none was compared.", "In our tests on compounds of Rh, Ir, Pd, Pt or Au with oxygen or a halogen, the gap in r²SCAN+rVV10 was typically 30 to 50% narrower than HSE06's, which may itself be too wide.", "With spin–orbit coupling a gap in r²SCAN+rVV10 is usually too narrow, so it needn't be nearer the real one than the gap without."], "structure": {"cell": {"a": 5.006, "c": 24.561}, "sites": [["Rb", "6c", 0, 0, 0.2551], ["Au", "3a", 0, 0, 0], ["I", "3b", 0, 0, 0.5]], "relaxed_in": "r²SCAN+rVV10", "before_relaxation": {"source": "a calculated one from the Alexandria database", "space_group": "R-3m", "cell": {"a": 5.151, "c": 25.418}, "sites": [["Rb", "6c", 0, 0, 0.2533], ["Au", "3a", 0, 0, 0], ["I", "3b", 0, 0, 0.5]]}}, "values": {"formation_energy_eV_per_atom": -0.923, "energy_above_hull_meV_per_atom": 63, "cohesive_energy_eV_per_atom": 2.65, "band_gap_eV": 3.27, "gap_is_direct": false, "least_direct_gap_eV": 3.29, "density_g_per_cm3": 4.62, "volume_Å3_per_atom": 44.41, "magnetic_order": "none", "formation_energy_with_spin_orbit_eV_per_atom": -0.881, "band_gap_with_spin_orbit_eV": 3.15, "least_direct_gap_with_spin_orbit_eV": 3.21, "dimensions_of_bonding": 3, "is_polar": false, "nearest_neighbours_Å": {"Rb–Au": 3.47, "Rb–I": 3.62}, "neighbours": {"Rb": "3 Au at 3.47 Å and 3 I at 3.62 Å", "Au": "6 Rb at 3.47 Å [octahedron]", "I": "6 Rb at 3.62 Å [IRb₆ octahedron]"}, "lowest_mixture_of_other_formulas": [{"formula": "RbAu", "space_group": "Cmcm", "share_of_atoms": 0.5, "formation_energy_eV_per_atom": -0.26, "structure_is_from": "Alexandria"}, {"formula": "RbI", "space_group": "Fm-3m", "share_of_atoms": 0.5, "formation_energy_eV_per_atom": -1.71, "structure_is_from": "the Materials Project"}], "energy_above_that_mixture_meV_per_atom": 63}, "notes_on_the_results": {"notes": ["The RbAu in the mixture lies 20 meV per atom below a measured form, which is in space group Pm-3m (COD 1517938).", "The relaxed crystal is itself among the listed phases, one from Alexandria.", "No moments survive from a start with parallel spins.", "The band gap is indirect, from a point near k = (0.35, 0.31, 0.5) to the zone-boundary point k = (0.5, 0, 0.5). The least direct gap lies at the zone-boundary point k = (0.5, 0, 0.5). Here k is in the reciprocal axes of the conventional cell."], "on_the_method": {"known_error": "On compounds with a large volume per atom in our tests, it missed measured formation enthalpies by 0.06 eV per atom and volumes by 1.7% on average. Its competing phases and elements may have used any of our builds. Put on one zero, their energies agreed within 0.13 meV per atom in nine of ten, but about one magnetic run in fifty ended in another state."}}, "run_times": {"relaxation_and_ground_state": ["The learned potential PET-MAD, first guess at the structure, which DFT may not use (4 atoms): 9 s on 4 vCPUs (AMD EPYC).", "Our DFT code, r²SCAN+rVV10 single point, 2 runs (4 atoms): 4 s (32 k-points) and 6 s (49 k-points, spin-polarised) on 4 vCPUs (Intel Xeon).", "Our DFT code, r²SCAN+rVV10 relaxation, 2 runs (4 atoms): 11 s (49 k-points, 7 steps) and 12 s (256 k-points, 2 steps) on 4 vCPUs (Intel Xeon).", "Our DFT code, r²SCAN+rVV10 single point with band energies, 3 runs (4 atoms, 64 k-points): from 6 s (bands at 15 k-points) to 10 s (bands at 14 k-points) on 4 vCPUs (Intel Xeon), summing to 23 s.", "Our DFT code, r²SCAN+rVV10+SOC single point with band energies (4 atoms, 32 k-points, bands at 9 k-points): 9 s on 4 vCPUs (Intel Xeon).", "Our DFT code, r²SCAN+rVV10+SOC single point with band energies (4 atoms, 32 k-points, with a search for the band edges over many further k-points): 6 s on 16 vCPUs (Intel Xeon).", "Together these used 6.5 vCPU-minutes."]}}